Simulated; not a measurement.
{"formula": "Y2SnSe4", "space_group": "C2/m", "property": "surface energy and band edges", "of": {"face": "(3 0 -1)", "termination": "2 Se, with Y at 0.19 Å beneath it as cut"}, "method": {"name": "r²SCAN+rVV10 on a slab, with HSE06 for the band edges that are marked so", "program": "dft", "known_error": "In our tests on ten faces, ionisation energies were on average 0.4 eV off in HSE06 and 0.8 in r²SCAN, and up to 1.1 and 1.7 too low (MgO), and seven faces' affinities 0.3 and 0.4 eV off on average, and up to 0.9 and 1.2; the surface energy is untested."}, "notes": ["The slab is bare and stoichiometric. A learned potential (PET-OMat) chose its cut and starting positions, from which r²SCAN+rVV10 relaxed it, with its middle held. A reconstruction may have been missed.", "The values leave out spin–orbit coupling."], "caution": "The crystal's structure or ground state is in some doubt; see the notes after the results.", "structure": {"cell": {"a": 15.382, "b": 4.127, "c": 7.139, "beta": 115.51}, "sites": [["Y", "4i", 0.2691, 0, 0.2793], ["Sn", "2a", 0, 0, 0], ["Se", "4i", 0.1291, 0, 0.4522], ["Se", "4i", 0.3577, 0, 0.0036]], "relaxed_in": "r²SCAN+rVV10", "starting_structure": "a calculated one from the Alexandria database", "slab": {"atoms": 56, "thickness_A": 19.5, "surface_cell": {"a": 4.13, "b": 20.28, "gamma": 90.0}}}, "values": {"surface_energy_J_per_m2": 0.5, "ionisation_energy_eV": 4.77, "electron_affinity_eV": 3.84, "ionisation_energy_hse06_eV": 4.88, "electron_affinity_hse06_eV": 3.65, "gap_at_face_eV": 0.92, "tensile_surface_stress_averaged_over_directions_N_per_m": 0.3, "outer_atoms_move_out_from_slab_middle_A": {"Se": -0.09}}, "ground_state": {"method": "r²SCAN+rVV10", "program": "dft", "energy_above_hull_meV_per_atom": 70, "magnetic_order": "none"}, "notes_on_the_results": {"notes": ["The cut breaks 4.8 Sn–Se (3.02 Å) and 4.8 Y–Se (2.84 to 2.91 Å) bonds per nm², for the two new faces together.", "The remaining notes are on the crystal's structure and ground state.", "At its size, the gap in r²SCAN+rVV10 is typically 20 to 40% too narrow, by our tests, and can be under half the real one."]}, "run_times": {"this_property": ["The learned potential PET-OMat, first guess at the structure, which DFT may not use (7 atoms): 7 s on 4 vCPUs (Intel Xeon).", "The learned potential PET-OMat, screening and relaxations of candidate slabs, 3 runs (at most 128 atoms): from 31 s (1 face) to 2.1 min (15 faces) on 16 vCPUs (AMD EPYC), summing to 3.3 min.", "r²SCAN+rVV10 relaxation in a fixed cell, 6 runs (cell with vacuum): from 18 s (21 atoms, 18 k-points, 8 steps) to 75 s (35 atoms, 12 k-points, 8 steps) on 16 vCPUs, summing to 4.9 min.", "r²SCAN+rVV10 single point, 9 runs: from 13 s (21 atoms, 28 k-points, cell with vacuum) to 93 s (56 atoms, 14 k-points, cell with vacuum) on 16 vCPUs, summing to 4.6 min.", "r²SCAN+rVV10 single point, 3 runs: from 22 s (7 atoms, 196 k-points) to 44 s (21 atoms, 8 k-points, cell with vacuum) on 4 vCPUs (Intel Xeon), summing to 94 s.", "r²SCAN+rVV10 single point with band energies, 3 runs (cell with vacuum): from 60 s (28 atoms, 28 k-points, bands at 32 k-points) to 1.7 min (56 atoms, 14 k-points, bands at 15 k-points) on 16 vCPUs (Intel Xeon), summing to 4.1 min.", "r²SCAN+rVV10 single point with band energies, 2 runs (7 atoms, bands at 1 k-point): 10 s (80 k-points) and 12 s (108 k-points) on 4 vCPUs (Intel Xeon).", "HSE06 single point with band energies (7 atoms, 80 k-points, bands at 4 k-points): 15 s on 16 vCPUs (AMD EPYC).", "HSE06 single point, 3 runs (cell with vacuum): from 37 s (21 atoms, 8 k-points) to 63 s (28 atoms, 6 k-points) on 16 vCPUs (AMD EPYC), summing to 2.6 min.", "Together these used 5.4 vCPU-hours.", "These runs were for 3 cuts of its faces together."]}}